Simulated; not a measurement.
{"formula": "Ba3MoO6", "space_group": "C2/m", "property": "point defect", "of": {"defect": "O vacancy", "site_is_one_of": [["O", "4i", 0.2956, 0, 0.1995], ["O", "8j", 0.0588, 0.277, 0.3523]]}, "method": {"name": "HSE06 supercell at one k-point, with the atoms held where r²SCAN left them after a search in PBEsol, and corrected for its size", "program": "VASP 6.6.1, with our DFT code for the band gap and the permittivities, and pydefect 0.10.1 for the correction", "known_error": "Seven anion vacancies' levels were 0.5 eV from measured ones on average."}, "notes": ["Charges from +2 to 0 were calculated, in a supercell of 60 atoms whose images lie 10.5 Å apart. There, at one mean-value k-point, away from Γ, VASP relaxed five defect structures with PBEsol, and then, with r²SCAN, the best at each charge that the defect held. A relaxation stops, often at its first step in the second functional, once it is predicted to gain under 4 meV more in the first or 8 meV in the second, and that gain is counted. One that runs out of steps may have up to 50 meV left. The size correction (after Kumagai and Oba) uses a static permittivity of 21 to 53 by axis.", "In such a compound of Mo, HSE06's gap may be too wide as well as too narrow, and the levels' depths err with it.", "The remaining notes are on the crystal's structure and ground state.", "The gap in r²SCAN is typically 20 to 30% too narrow, by our tests."], "caution": "Some of these results are doubtful; see the notes after them.", "values": {"host_band_gap_eV": 3.31, "stable_charges": [2, 1, 0], "further_charges_may_be_stable": true, "transition_levels": [{"charges": "+2/+1", "above_valence_band_eV": 2.93, "below_conduction_band_eV": 0.38}, {"charges": "+1/0", "above_valence_band_eV": null, "below_conduction_band_eV": null}]}, "structure": {"cell": {"a": 10.503, "b": 6.09, "c": 6.315, "beta": 123.38}, "sites": [["Ba", "2a", 0, 0, 0], ["Ba", "4i", 0.243, 0, 0.7273], ["Mo", "2d", 0, 0.5, 0.5], ["O", "4i", 0.2956, 0, 0.1995], ["O", "8j", 0.0588, 0.277, 0.3523]], "relaxed_in": "r²SCAN", "starting_structure": "a calculated one from the Alexandria database"}, "ground_state": {"method": "r²SCAN", "program": "our DFT code", "energy_above_hull_meV_per_atom": 26, "magnetic_order": "none"}, "notes_on_the_results": {"notes": ["The perfect crystal gains by a distortion that a defect or a carrier set off in another calculation, so it is probably unstable at 0 K, and these numbers are for the undistorted form.", "VASP then ran HSE06 on three of the defect's structures and on the perfect cell, with the atoms held. Those are the states that were stable in r²SCAN or might become so, and the hybrid hasn't tested any other charge. The valence-band top is the perfect cell's highest level, moved by r²SCAN's step from its k-point to the true top, and the gap of 3.3 eV is HSE06's by our DFT code.", "As the Fermi level rises through the gap, the defect's charge goes from +2 to +1, then 0. (+2/+1) lies 2.93 eV above the valence-band top and 0.38 eV below the conduction-band bottom. (+1/0) isn't settled: at a charge of 0, a further electron may well be held like the one before it, but this method can't show by how much. It isn't known whether the defect can turn negative.", "Counting from the valence-band top, the study from r²SCAN's energies, in the same gap, has (+2/+1) at 3.08 eV; (+1/0) not settled.", "At a charge of +2, its nearest Mo (at first 1.93 Å away) moves about 0.2 Å outwards. At a charge of +1, with one unpaired electron and 85% of the atoms' spin on one Mo, its nearest Mo (at first 1.93 Å away) moves about 0.25 Å outwards.", "In HSE06 some of the charge is in a band at a charge of 0, so that state is left out.", "It didn't settle on every site, so a lower one may have been missed. Not every starting structure settled in the search for a distortion that traps an electron at a charge of +2, so a lower state at a charge of +1 may have been missed.", "These further numbers aren't settled. A state at a charge of 0 isn't counted, since some of the charge is in a band. If it is counted, then by HSE06's own states, at +2, +1 and 0, (+1/0) lies 0.92 eV inside the conduction band. The energy of so spread an electron depends on the cell. At its one k-point, the perfect crystal's lowest empty level lies 0.42 eV above the conduction-band bottom, and the electron gains up to 0.13 eV by exchange with itself.", "Another form of this crystal is 3 meV per atom lower, so this one may be unstable to a distortion that this supercell can't hold."]}, "run_times": {"this_property": ["Our DFT code, r²SCAN single point (10 atoms, 60 k-points): 10 s on 4 vCPUs (AMD EPYC).", "Our DFT code, HSE06 single point with band energies (10 atoms, 60 k-points, bands at 5 k-points): 99 s on 16 vCPUs (AMD EPYC).", "Our DFT code, r²SCAN single point with band energies (10 atoms, 5×5×5 k-mesh, bands at 4 k-points): 10 s on 4 vCPUs (AMD EPYC).", "Our DFT code, r²SCAN DFPT Γ-point phonons, permittivity and Born charges with their ground state (10 atoms, 96 k-points, further k-points of its own for the field's response): 31 s on 16 vCPUs (AMD EPYC).", "pydefect, finite-size charge corrections, 12 runs: 2 to 5 s each on 4 vCPUs (AMD EPYC), summing to 34 s.", "Its runs, timed or not, include those on the perfect crystal, and the semilocal search for the defect's structures."]}}